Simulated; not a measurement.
{"fragment": "Ti(C2H4)Cl3", "formula": "TiC2H4Cl3", "face": "γ-TiAl(110)", "about": "Part of a network of reactions for the thermal atomic layer deposition of TiAl on itself. The slab was cut from the crystal at rev-vdW-DF2's lattice (a = 2.808, c = 4.064 Å), and is 8.4 Å thick, with its lowest 57% of atoms held and Al outermost. Its indices are those of the usual four-atom cell, whose a is √2 times that one. In rev-vdW-DF2 it had the lowest surface energy, by only 1 to 3%, of 8 endings of 5 low-index faces that aren't polar, each in its smallest cell, at chemical potentials midway between those of the film's equilibria with its two neighbouring solids. In rev-vdW-DF2's tests of this slab with Cl, CO and an adatom, a finer k-mesh than the energies' moved an energy of adsorption by up to 0.02 eV (1.3%), a wider cell (where the site was the same) by 0.02 eV (1.4%), and more held layers by 0.09 eV (6.0%), where the percentages are of those energies' mean size. The film is taken to be this form of the crystal, though it may grow in another, or be amorphous. The clean slab has no moment in rev-vdW-DF2, but r²SCAN+rVV10 has a magnetic state that is 5 meV an atom lower, which isn't used.", "method": "Plane-wave PAW DFT. rev-vdW-DF2 made the structures and vibrations, from starts that learned potentials proposed, and r²SCAN+rVV10, optB88-vdW and RPBE are single points on those structures. optB88-vdW is close kin to rev-vdW-DF2, so their agreement shows little, and RPBE has no dispersion, so it binds large fragments too weakly. A star marks what is adsorbed. Each fragment is alone in its cell on a clean face, where a film that grows is crowded and rough. Energies are electronic, with no zero-point energy unless they say so. The slab is Al48Ti36, with its lowest 48 atoms held, in a cell of 1.37 nm² by 25 Å, with a dipole correction. Its k-mesh is 2×2 shifted for structures and 3×3 for energies, which are extrapolated from a Gaussian smearing of 0.2 eV. Each energy had a search for lower electronic states. rev-vdW-DF2's also tested for a magnet, and the other methods have spin only where it found one. Free molecules and solids were relaxed in rev-vdW-DF2 too, in cells and meshes of their own, and each method has one cutoff for them and the slab. Atoms count as bonded within 1.22 times the sum of their covalent radii plus 0.1 Å, and hollows of different stacking aren't told apart. Wavenumbers are with the slab held still, so by the reduced mass the stretch of a bond to one of its atoms is too low, by up to about half where that atom is much the lighter.", "search": "The learned potential PET-MAD relaxed 112 starts, which were made by docking it at random sites. It then tried 96 changes to the lowest. Another learned potential relaxed 144 more starts. DFT relaxed 4 of the proposed structures.", "known_errors": ["Against 9 binding energies of H, O and small molecules on Ru, Rh and Ir, derived from measurements, the mean absolute error was 0.33 eV (29% of the mean size) in rev-vdW-DF2, 0.49 (43%) in r²SCAN+rVV10, 0.33 (29%) in optB88-vdW and 0.29 (25%) in RPBE. In rev-vdW-DF2, all of them were too strong. RPBE's error is mostly that of NH₃ and two alkanes, which it binds too weakly or not at all. In rev-vdW-DF2, 7 differences between them of over 0.2 eV (0.61 on average) were 25% off, and 100% had the right sign. So rev-vdW-DF2 missed our pass mark (0.2 eV and 25%, with differences under 50% off and 85% right in sign). Trends between faces are barely tested. No measured case had a halogen, a precursor or a large ligand, or was on Mo or a compound.", "In all 26 whole reactions that were checked against tabulated enthalpies (of metal halides, carbonyls and RuO₄), all four methods put the way from the gaseous precursor to the film too far uphill, by a mean 1.6 to 1.9 eV a molecule (47% to 57% of the mean size). Their spread doesn't show this error, and how it's shared among the steps is unknown.", "A random 75 early fragments were searched again, about three times as hard and from another seed. In rev-vdW-DF2 that found a state over 0.1 eV lower (3% of a mean formation energy) in 6 of them, by at most 0.8 eV. The larger ones among them had had about 50 to 65 starts on PET-MAD, where later ones have 112."], "first_starts_that_became_something_else_on_PET-MAD": {"Ti(C2H4)Cl2* + Cl*": 21, "Ti(C2H2)Cl3* + 2 H*": 1, "TiH(CH2CH)Cl3*": 1, "TiCl3* + C2H4*": 1}, "formation_energy_eV": {"reaction": "Ti(solid) + 2 CH4(g) + 3 HCl(g) → Ti(C2H4)Cl3* + 3.5 H2(g)", "rev-vdW-DF2": -3.93, "r²SCAN+rVV10": -4.12, "optB88-vdW": -4.21, "RPBE": -2.25, "range": "1.96 eV, 54% of their mean size (0.28 eV without RPBE)", "signs": "agree"}, "in_rev-vdW-DF2": {"bonded": "Ti to 4 Al and 1 Ti; C to 1 Al (×2); Cl to 1 Al (×3)", "bonds_to_the_slab_Å": {"Ti1–Al(s)": [2.71, 2.93, 2.93, 3.01], "Ti1–Ti(s)": [2.74], "C2–Al(s)": [2.06], "C5–Al(s)": [2.12], "Cl8–Al(s)": [2.33], "Cl9–Al(s)": [2.38], "Cl10–Al(s)": [2.35]}, "own_bonds_Å": {"Ti1–C5": 2.38, "C2–C5": 1.53, "Ti1–Cl8": 2.51, "Ti1–Cl9": 2.43, "Ti1–Cl10": 2.43}, "bader_charge_e": -2.37, "bader_charges_e": {"Ti1": 1.21, "C2": -0.62, "C5": -0.67, "Cl8": -0.78, "Cl9": -0.75, "Cl10": -0.76}, "work_function_eV": {"clean": 4.29, "with_it": 4.55}, "d_band_centre_of_the_bonded_atoms_when_clean_eV": 1.13, "largest_move_of_a_slab_atom_Å": 0.18, "poses_and_their_eV_above_it_on_the_structures_mesh": [["Ti to 4 Al and 1 Ti; C to 1 Al (×2); Cl to 1 Al (×3)", 0.0], ["Ti to 4 Al and 1 Ti; C to 1 Al; Cl to 1 Al (×3)", 0.31], ["Ti to 4 Al and 1 Ti; C to 1 Al (×2); Cl to 1 Al (×3)", 0.41]], "structure_Å": "Ti1 0.00 0.00 1.52; C2 1.54 3.15 1.98; H3 2.22 3.64 2.70; H4 0.51 3.48 2.19; C5 1.65 1.62 2.10; H6 1.06 1.25 2.97; H7 2.68 1.31 2.35; Cl8 -1.64 -1.66 2.44; Cl9 -1.62 1.60 2.36; Cl10 1.69 -1.51 2.41; Ti(s) -0.16 -0.18 -1.20; Al(s) 1.97 -1.61 0.08; Al(s) -2.17 -1.59 0.18; Al(s) 1.96 1.16 0.05; Al(s) -2.22 1.25 0.08; Al(s) 1.95 4.04 0.17"}, "run_times": ["a search for a fragment's poses with the learned potential PET-MAD (94 atoms): 789 s on 16 vCPUs (AMD EPYC).", "relaxations with a learned potential, and not DFT (94 atoms): 39 s on one shared H100.", "rev-vdW-DF2 relaxation of a slab, 5 runs (84 to 94 atoms): 24 to 524 s each on 16 vCPUs (AMD EPYC, Intel Xeon).", "rev-vdW-DF2 single point on a slab, with a search for lower electronic states, 3 runs (84 to 94 atoms): 22 to 617 s each on 16 vCPUs (AMD EPYC, Intel Xeon).", "r²SCAN+rVV10 single point on a slab, with a search for lower electronic states, 2 runs (84 to 94 atoms): 85 to 260 s each on 16 vCPUs (AMD EPYC).", "optB88-vdW single point on a slab, with a search for lower electronic states, 2 runs (84 to 94 atoms): 35 to 116 s each on 16 vCPUs (AMD EPYC, Intel Xeon).", "RPBE single point on a slab, with a search for lower electronic states, 2 runs (84 to 94 atoms): 26 to 41 s each on 16 vCPUs (AMD EPYC).", "rev-vdW-DF2 force constants of an adsorbate by finite differences in the DFT code, 2 runs (94 atoms): 401 to 1,359 s each on 16 vCPUs (AMD EPYC, Intel Xeon)."]}